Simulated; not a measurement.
{"series": "Core levels after adsorption of the disubstituted silanes, SiH2X2, on bare AlN(10-10)", "what_changes": "the group X", "about": "These values are gathered from the members' own records, and the series may have further members that aren't given here. A pair of members is compared in the methods that have both. The methods disagree on it if two put it in opposite orders, each by more than any stated margin, and it's otherwise too close to tell if one is within that margin. Signs are counted likewise. A percentage is null where the mean size is within the margin. Agreement between methods doesn't show that they're right.", "quantities": [{"quantity": "Si 2p3/2 binding energy from the clean face's vacuum level, in eV", "methods_and_checks": ["Plane-wave PAW DFT in VASP 6.6.1, as the difference of total energies with and without a core hole, corrected on a surface for the hole's periodic images. Each functional takes the same structure, which r²SCAN+rVV10 in our DFT code relaxed, mostly from a learned potential's proposal. Each element's binding energies are tied to one measured line, so the functionals' agreement on their size shows little, and it's their changes between members that test them. The runs have a frozen core, and on our test molecules r²SCAN's 2p shifts of Al, Si, P and S were on average 6 to 7% larger than all-electron PySCF's, by up to 0.6 eV, and some metals' were off by as large a share or more. A small shift whose initial- and final-state parts nearly cancel can be off by a larger one. A member with unlike atoms of an element gives the sort that its note names. Unless the quantity names an element, that atom can be of another element from one member to the next, as the one that binds comes first. Outside metals each face has its own zero, its vacuum level, so a change of binding energy between faces includes that of their potentials, and spectra wouldn't show it as it stands. Members can differ in their site and coverage, and their own records have the known errors."], "members": [{"member": "SiH2Cl2", "note": "2p3/2 of Si in SiH2Cl2, bonded to 2 H and 2 Cl; its own record has a doubt; its sort is unchecked against measurements. Its energy was slow to settle, probably as electrons drifted into a level that the hole pulls down, so every functional's value may include some or all of that transfer.", "HSE06": 108.57, "PBEsol": 108.19}, {"member": "SiH2I2", "note": "2p3/2 of Si in SiH2I2, bonded to 2 H and 2 I, and to N of the surface; its sort is unchecked against measurements", "r²SCAN": 106.83, "HSE06": 106.93, "PBEsol": 106.74}]}, {"quantity": "shift of the named atom's line from the free molecule's, in eV", "methods_and_checks": ["Plane-wave PAW DFT in VASP 6.6.1, as the difference of total energies with and without a core hole, corrected on a surface for the hole's periodic images. Each functional takes the same structure, which r²SCAN+rVV10 in our DFT code relaxed, mostly from a learned potential's proposal. Each element's binding energies are tied to one measured line, so the functionals' agreement on their size shows little, and it's their changes between members that test them. The runs have a frozen core, and on our test molecules r²SCAN's 2p shifts of Al, Si, P and S were on average 6 to 7% larger than all-electron PySCF's, by up to 0.6 eV, and some metals' were off by as large a share or more. A small shift whose initial- and final-state parts nearly cancel can be off by a larger one. A member with unlike atoms of an element gives the sort that its note names. Unless the quantity names an element, that atom can be of another element from one member to the next, as the one that binds comes first. Outside metals each face has its own zero, its vacuum level, so a change of binding energy between faces includes that of their potentials, and spectra wouldn't show it as it stands. Members can differ in their site and coverage, and their own records have the known errors."], "members": [{"member": "SiH2Cl2", "note": "2p3/2 of Si in SiH2Cl2, bonded to 2 H and 2 Cl; counted from free SiH2Cl2's Si bonded to 2 H and 2 Cl; its own record has a doubt; its sort is unchecked against measurements. Its energy was slow to settle, probably as electrons drifted into a level that the hole pulls down, so every functional's value may include some or all of that transfer.", "HSE06": -0.32, "PBEsol": -0.54}, {"member": "SiH2I2", "note": "2p3/2 of Si in SiH2I2, bonded to 2 H and 2 I, and to N of the surface; counted from free SiH2I2's Si bonded to 2 H and 2 I; its sort is unchecked against measurements", "r²SCAN": -1.19, "HSE06": -1.15, "PBEsol": -1.23}]}, {"quantity": "shift from the substrate's own line, of a surface atom that the species has changed, in eV", "methods_and_checks": ["Plane-wave PAW DFT in VASP 6.6.1, as the difference of total energies with and without a core hole, corrected on a surface for the hole's periodic images. Each functional takes the same structure, which r²SCAN+rVV10 in our DFT code relaxed, mostly from a learned potential's proposal. Each element's binding energies are tied to one measured line, so the functionals' agreement on their size shows little, and it's their changes between members that test them. The runs have a frozen core, and on our test molecules r²SCAN's 2p shifts of Al, Si, P and S were on average 6 to 7% larger than all-electron PySCF's, by up to 0.6 eV, and some metals' were off by as large a share or more. A small shift whose initial- and final-state parts nearly cancel can be off by a larger one. A member with unlike atoms of an element gives the sort that its note names. Unless the quantity names an element, that atom can be of another element from one member to the next, as the one that binds comes first. Outside metals each face has its own zero, its vacuum level, so a change of binding energy between faces includes that of their potentials, and spectra wouldn't show it as it stands. Members can differ in their site and coverage, and their own records have the known errors."], "members": [{"member": "SiH2Cl2", "note": "2p3/2 of surface Al bonded to 3 N, and to Cl of the species; its own record has a doubt; its sort is unchecked against measurements", "r²SCAN": 0.74, "HSE06": 0.8, "PBEsol": 0.69}, {"member": "SiH2I2", "note": "2p3/2 of surface Al bonded to 3 N, and to I of the species; its sort is unchecked against measurements", "r²SCAN": 0.43, "HSE06": 0.46}]}]}